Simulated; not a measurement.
{"what": "The passage of one Sc atom through graphene with a divacancy whose 4 rim atoms each carry one H.", "series": ["Metals through graphene with a divacancy whose 4 rim atoms each carry one H (the metal changes)", "Sc through openings in graphene (the opening changes)"], "method": "Plane-wave PAW DFT in our DFT code, with a smooth cutoff about 510 eV, Gaussian smearing of 0.05 eV, a dipole correction and a search for lower electronic states at each minimum and top. Structures, and every value that names no other method, are from r²SCAN+rVV10 on a shifted 2×2 k-mesh, at its own lattice constant. The values of HSE06+rVV10, rev-vdW-DF2, RPBE are single points at those structures, and not their own minima or saddles. HSE06's rVV10 has our DFT code's own fitted damping. RPBE has no dispersion. Each value under energies includes the change that r²SCAN+rVV10 gave on a shifted 4×4 k-mesh. The periodic cell is neutral, with one guest, and the sheet free-standing, with no substrate, metal film or field. Energies are static, with no zero-point or thermal terms, and with collinear spin and no spin–orbit coupling.", "search": "The learned potential PET-MAD-S 1.6 proposed the structures: it dropped the atom on up to ten spots of each face (or of one, where they're alike) and put it at 16 random places in the sheet, all within 2.5 Å of the defect's middle, and relaxed 15 ways through, of which 2 had their minima relaxed in DFT. The minima and tops given here were then relaxed in r²SCAN+rVV10, with every atom free and the cell fixed, the tops by a climbing elastic band. The atom was also dropped into the widest channel in r²SCAN+rVV10 itself. The path is the lowest over all those hops, which may be joined through copies by symmetry. Hops that looked far lower than the highest weren't climbed. No path was tried on which the atom stays behind in place of one of the sheet's, so a lower route may exist. The landings and the path were chosen on the coarser k-mesh. In choosing the deepest minimum, one more within 0.15 eV of the lowest was also compared on the finer one.", "lab_check": "The barriers are unchecked, as we found no measured one for a metal's passage through a known opening. Against related measurements, mostly on supported sheets or bulk crystals, r²SCAN+rVV10 missed two of our marks. Taking a top under the free atom's energy plus 0.3 eV as passable, it gave 4 of 5 reported outcomes (3 of them inferred with DFT's help), but not the only one that was blocked, Au at bilayer silica. For K on graphene it gave a binding 46% (0.46 eV) stronger, and a height just over 7% lower, than those on graphite, against marks of 25% and 7%. It met our marks on 6 bond lengths in graphene's holes (1.2% off on average; 4 are EXAFS fits of N-doped carbon powders) and on adatoms' sites and magnetism (5 of 6 right, but not Co's site).", "known_errors": "The search can miss a lower path or minimum. A second one, with other random starts and twice the effort, moved 5 of 58 random cases' barriers by over 0.1 eV: one down by 0.4 eV (53%), and four up by 8 to 14%. Another learned potential led DFT to a barrier over 0.1 eV lower in 2 of 27 (by 4 to 5%), and to such a deeper minimum in 1 of 28 (by 7% of its binding). Cells about twice as large moved 10 barriers by 0.05 eV on average (1.5% of their mean, but 45% of the smallest), and their binding energies by up to 7%, though the cases that depend most on the k-mesh weren't among them. In 4 cases VASP, on the same structures, differed by up to 0.02 eV in the barrier (at most 8%) and up to 0.13 eV in the binding energy (29% of that one).", "definitions": "A minimum counts if the guest has pulled none of the sheet's atoms from its place and lies within 3.3 Å of the defect's axis, or else only where no other was found. A landing is the lowest such one that an atom dropped from that side relaxed into, which can lie within the sheet, or at which the proposed paths stopped at over 0.5 Å from the middle on that side, if the way from there has the same top. A barrier is the path's top over that landing, so it leaves out the energy to get away again afterwards. The binding energy is the free atom's and the empty sheet's, less that of the deepest minimum that counts, which needn't lie on the path. A height is over the sheet's middle plane, as that lies about the atom. The solid metal is hcp Sc.", "empty_sheet": {"cell": "C70H4", "unstrained_lattice_constant_A": 2.455, "faces_are_alike": true, "widest_straight_channel_radius_to_the_nuclei_A": 1.35, "buckling_A": 1.16, "cell_moment_muB": {"r²SCAN+rVV10": 0.0, "HSE06+rVV10": 0.0, "rev-vdW-DF2": 0.0, "RPBE": 0.0}, "work_function_of_the_upper_face_eV": 4.27, "about": "This is the lowest form that was found from starts near the plain cut. One whose atoms have hopped to other sites could be lower.", "largest_move_as_the_opening_relaxed_A": 1.48}, "free_atom_moment_muB": {"r²SCAN+rVV10": 1.0, "HSE06+rVV10": 1.0, "rev-vdW-DF2": 1.0, "RPBE": 1.0}, "outcome": "In r²SCAN+rVV10 the opening holds the atom 1.0 eV more tightly than the perfect sheet does, so getting away costs more than passing.", "energies": {"barrier_from_above_eV": {"r²SCAN+rVV10": 0.74, "HSE06+rVV10": 0.82, "rev-vdW-DF2": 0.61, "RPBE": 0.63}, "binding_energy_eV": {"r²SCAN+rVV10": 2.6, "HSE06+rVV10": 2.3, "rev-vdW-DF2": 2.56, "RPBE": 1.88}, "top_over_the_free_atom_eV": {"r²SCAN+rVV10": -1.67, "HSE06+rVV10": -1.23, "rev-vdW-DF2": -1.74, "RPBE": -1.05}, "top_over_the_deepest_minimum_eV": {"r²SCAN+rVV10": 0.93, "HSE06+rVV10": 1.07, "rev-vdW-DF2": 0.82, "RPBE": 0.84}, "deepest_minimum_over_the_solid_metal_eV": {"r²SCAN+rVV10": 1.6}, "top_over_the_solid_metal_eV": {"r²SCAN+rVV10": 2.53}, "deepest_minimum_over_an_adatom_on_the_perfect_sheet_eV": {"r²SCAN+rVV10": -1.04, "HSE06+rVV10": -1.1, "rev-vdW-DF2": -1.01, "RPBE": -1.03}, "top_over_an_adatom_on_the_perfect_sheet_eV": {"r²SCAN+rVV10": -0.11, "HSE06+rVV10": -0.03, "rev-vdW-DF2": -0.2, "RPBE": -0.19}}, "agreement": {"barrier_from_above": "The 4 functionals span 0.21 eV (28% of r²SCAN+rVV10's value), and agree on the sign.", "binding_energy": "The 4 functionals span 0.72 eV (28% of r²SCAN+rVV10's value), and agree on the sign.", "top_over_the_free_atom": "The 4 functionals span 0.69 eV (41% of r²SCAN+rVV10's value), and agree on the sign."}, "rates": {"about": "log₁₀ of the passages a second of an atom at the upper landing, by Arrhenius's law with an assumed, and not calculated, attempt frequency of 10¹³ per second. It leaves out getting away on the far side, and the atom's leaving by easier ways.", "at_100_C": {"r²SCAN+rVV10": 3.0, "HSE06+rVV10": 1.9, "rev-vdW-DF2": 4.8, "RPBE": 4.5, "spread_in_decades": 2.8}, "at_400_C": {"r²SCAN+rVV10": 7.5, "HSE06+rVV10": 6.9, "rev-vdW-DF2": 8.4, "RPBE": 8.3, "spread_in_decades": 1.6}}, "landing_from_above": {"height_A": 1.04, "nearest_neighbours_A": {"H": [2.12, 2.14], "C": [2.24, 2.25, 2.27, 2.33, 2.52, 2.53]}, "guest_hirshfeld_moment_muB": 0.0, "guest_bader_charge_e": 1.65, "largest_move_of_a_sheet_atom_A": 1.65, "cell_moment_muB": {"r²SCAN+rVV10": 0.0, "HSE06+rVV10": 0.0, "rev-vdW-DF2": 0.0, "RPBE": 0.0}, "work_function_of_the_upper_face_eV": 3.45}, "deepest_minimum": {"height_A": 0.93, "nearest_neighbours_A": {"C": [2.26, 2.26, 2.27, 2.27]}, "guest_hirshfeld_moment_muB": 0.0, "guest_bader_charge_e": 1.67, "largest_move_of_a_sheet_atom_A": 2.42, "cell_moment_muB": {"r²SCAN+rVV10": 0.0, "HSE06+rVV10": 1.0, "rev-vdW-DF2": 0.0, "RPBE": 0.0}, "about_the_moments": "On the finer k-mesh r²SCAN+rVV10 gives the cell 0.75 μB, so these moments, and the splitting of any levels, come partly from the coarser one.", "work_function_of_the_upper_face_eV": 3.51}, "top_of_the_path": {"height_A": 0.0, "nearest_neighbours_A": {"H": [2.11, 2.11, 2.11, 2.11], "C": [2.15, 2.15, 2.15, 2.15]}, "guest_hirshfeld_moment_muB": 0.0, "guest_bader_charge_e": 1.58, "largest_move_of_a_sheet_atom_A": 0.81, "cell_moment_muB": {"r²SCAN+rVV10": 0.0, "HSE06+rVV10": 1.0, "rev-vdW-DF2": 0.0, "RPBE": 0.0}, "about_the_moments": "On the finer k-mesh r²SCAN+rVV10 gives the cell 0.74 μB, so these moments, and the splitting of any levels, come partly from the coarser one.", "work_function_of_the_upper_face_eV": 3.83, "energy_of_bending_the_sheet_alone_eV": 2.57}, "path": {"about": "From above to below, in r²SCAN+rVV10, without the finer mesh. Energies count from the landing from above, and the images' include the smearing's entropy.", "steps": [{"minimum_eV": 0.0, "height_A": 1.04, "nearest_neighbours_A": {"H": [2.12, 2.14], "C": [2.24, 2.25, 2.27, 2.33, 2.52, 2.53]}}, {"hop": "climbed", "top_eV": 0.8, "images_height_A": [1.04, 1.19, 0.0, -1.2, -1.04], "images_eV": [0.0, 0.27, 0.8, 0.32, 0.0], "images_cell_moment_muB": [0, 0, 0, 0, 0]}, {"minimum_eV": 0.0, "height_A": -1.04, "nearest_neighbours_A": {"H": [2.12, 2.14], "C": [2.24, 2.25, 2.27, 2.33, 2.52, 2.53]}}], "crosses_this_far_from_the_axis_A": 0.0}, "structures": {"about": "Cartesian positions in Å, from r²SCAN+rVV10, of the guest and of 24 of the sheet's atoms about its way.", "cell": [[14.728, 0.0, 0.0], [-7.364, 12.755, 0.0], [0.0, 0.0, 14.0]], "empty": ["C -1.83 2.49 0.25", "C -0.61 1.87 0.58", "C 0.61 -1.87 -0.58", "C 1.83 -2.49 -0.25", "C 1.92 0.40 0.58", "C 3.07 -0.34 0.25", "C 0.61 2.52 0.52", "C 1.87 1.79 0.52", "C 0.62 3.92 0.30", "C 3.05 -1.76 0.00", "C 4.30 0.36 0.16", "C 3.08 2.50 0.30", "C -4.30 -0.36 -0.16", "C -3.08 -2.50 -0.30", "C -3.07 0.34 -0.25", "C -1.92 -0.40 -0.58", "C -3.05 1.76 0.00", "C -0.62 -3.92 -0.30", "C -1.87 -1.79 -0.52", "C -0.61 -2.52 -0.52", "H -1.04 0.14 -0.86", "H -0.64 0.83 0.86", "H 1.04 -0.14 0.86", "H 0.64 -0.83 -0.86"], "landing_from_above": ["Sc -0.20 -0.46 0.75", "C -1.83 2.46 0.20", "C -0.59 1.75 0.58", "C 0.60 -1.88 -0.82", "C 1.85 -2.51 -0.45", "C 1.84 0.42 0.07", "C 3.05 -0.34 -0.06", "C 0.65 2.52 0.46", "C 1.87 1.83 0.36", "C 0.63 3.91 0.37", "C 3.06 -1.77 -0.26", "C 4.28 0.35 0.12", "C 3.10 2.51 0.36", "C -4.30 -0.37 -0.11", "C -3.09 -2.52 -0.21", "C -3.08 0.34 -0.25", "C -1.94 -0.42 -0.66", "C -3.04 1.76 -0.03", "C -0.63 -3.94 -0.26", "C -1.88 -1.83 -0.54", "C -0.65 -2.56 -0.58", "H -1.17 0.13 -1.21", "H -0.74 1.40 1.66", "H 1.12 0.28 -0.73", "H 0.64 -1.17 -1.64"], "deepest_minimum": ["Sc 0.02 0.04 0.56", "C -1.84 2.51 -0.33", "C -0.57 1.89 -0.59", "C 0.56 -1.88 -0.53", "C 1.84 -2.51 -0.30", "C 1.92 0.45 -0.59", "C 3.10 -0.34 -0.33", "C 0.66 2.56 -0.24", "C 1.89 1.85 -0.24", "C 0.63 3.93 0.10", "C 3.07 -1.77 -0.28", "C 4.30 0.35 -0.04", "C 3.09 2.51 0.10", "C -4.30 -0.35 -0.01", "C -3.09 -2.51 0.15", "C -3.10 0.34 -0.30", "C -1.91 -0.45 -0.53", "C -3.07 1.77 -0.28", "C -0.63 -3.93 0.15", "C -1.89 -1.85 -0.18", "C -0.66 -2.56 -0.18", "H -1.36 -0.23 -1.44", "H -0.50 1.30 -1.50", "H 1.38 0.21 -1.50", "H 0.48 -1.30 -1.44"], "top_of_the_path": ["Sc 0.00 0.00 0.00", "C -1.87 2.50 0.31", "C -0.67 1.88 0.81", "C 0.67 -1.88 -0.81", "C 1.86 -2.50 -0.31", "C 1.96 0.36 0.81", "C 3.10 -0.37 0.31", "C 0.62 2.52 0.69", "C 1.87 1.79 0.69", "C 0.62 3.91 0.39", "C 3.06 -1.77 0.00", "C 4.31 0.35 0.20", "C 3.08 2.49 0.39", "C -4.31 -0.35 -0.20", "C -3.08 -2.49 -0.39", "C -3.10 0.37 -0.31", "C -1.96 -0.36 -0.81", "C -3.06 1.77 0.00", "C -0.62 -3.91 -0.39", "C -1.87 -1.79 -0.69", "C -0.62 -2.52 -0.69", "H -1.37 0.16 -1.60", "H -0.82 1.11 1.61", "H 1.37 -0.16 1.60", "H 0.82 -1.10 -1.60"]}, "run_times": ["relaxation with r²SCAN+rVV10 in our DFT code (2 atoms): 4 s on 8 vCPUs (AMD EPYC).", "starting structures, relaxed by the learned potential PET-MAD-S 1.6 (74 atoms): 76 s on 4 vCPUs (AMD EPYC).", "r²SCAN+rVV10 relaxations in our DFT code, with searches for lower electronic states, 16 runs (74 to 75 atoms): 94 to 464 s each on 16 vCPUs (AMD EPYC, Intel Xeon).", "a search for resting places and paths, by the learned potential PET-MAD-S 1.6 (75 atoms): 2,109 s on 8 vCPUs (AMD EPYC).", "r²SCAN+rVV10 climbing elastic band in our DFT code, with a search for lower electronic states at its top, 4 runs (75 atoms): 377 to 976 s each on 16 vCPUs (Intel Xeon).", "single points in our DFT code, with searches for lower electronic states, by r²SCAN+rVV10, rev-vdW-DF2, RPBE, 6 runs (1 to 75 atoms): 82 to 1,036 s each on 16 vCPUs (AMD EPYC, AMD EPYC 9755, Intel Xeon).", "HSE06+rVV10 single point in our DFT code, started from r²SCAN+rVV10's, with searches for lower electronic states, 3 runs (75 atoms): 30 to 92 s each on one H100.", "single points in our DFT code, with searches for lower electronic states, by r²SCAN+rVV10 (74 atoms): 131 s on 16 vCPUs (AMD EPYC).", "HSE06+rVV10 single point in our DFT code, started from r²SCAN+rVV10's, with searches for lower electronic states, 2 runs (1 to 74 atoms): 18 to 33 s each on one H200.", "r²SCAN+rVV10 relaxation of the solid metal in our DFT code (2 atoms): 41 s on 8 vCPUs (Intel Xeon)."]}